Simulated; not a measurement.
{"formula": "ScRh3Si7", "space_group": "R-3c", "property": "surface energy and work function", "of": {"face": "(0 0 0 1)", "terminations": ["Sc, with 3 Si at 0.59 Å beneath it as cut", "3 Si, with Rh3Si at 1.05 Å beneath it as cut"]}, "method": {"name": "r²SCAN on a slab", "program": "dft", "known_error": "In our r²SCAN tests, work functions were 0.2 eV too low on average and up to 0.7 (37 faces of 16 crystals), and five elements' mean surface energies within 21% of measurement; compounds' are untested."}, "notes": ["The surface stress is rough: in our test on one face of a metal, it went from 0.8 to 1.9 N/m with the mesh and the thickness.", "The slab's two sides differ, so its energy and stress are their means, and any pair of numbers is in the order of the terminations.", "The slab is bare and stoichiometric. A learned potential (PET-OMat) chose its cut and starting positions, from which r²SCAN relaxed it, with its middle held. A reconstruction may have been missed, and no other thickness was tried."], "structure": {"cell": {"a": 7.528, "c": 19.627}, "sites": [["Sc", "6b", 0, 0, 0], ["Rh", "18e", 0.3227, 0, 0.25], ["Si", "6a", 0, 0, 0.25], ["Si", "36f", 0.0115, 0.2016, 0.1366]], "relaxed_in": "r²SCAN", "starting_structure": "a measured one from the Crystallography Open Database", "slab": {"atoms": 44, "thickness_A": 13.1, "surface_cell": {"a": 7.53, "b": 7.53, "gamma": 120.0}}}, "values": {"mean_surface_energy_J_per_m2": 1.66, "work_function_eV": [4.04, 5.02], "mean_tensile_surface_stress_averaged_over_directions_N_per_m": 1.2, "outer_atoms_move_out_from_slab_middle_A": [{"Sc": -0.33}, {"Si": -0.15}]}, "ground_state": {"method": "r²SCAN", "program": "dft", "energy_above_hull_meV_per_atom": 2, "magnetic_order": "none"}, "notes_on_the_results": {"notes": ["The cut breaks 12.2 Rh–Si (2.42 Å), 12.2 Sc–Si (3.06 to 3.16 Å) and 6.1 Sc–Rh (3.03 Å) bonds per nm², for the two new faces together.", "Another cut of this face gives 1.59 J/m²."]}, "run_times": {"this_property": ["The learned potential PET-OMat, first guess at the structure, which DFT may not use (22 atoms): 9 s on 4 vCPUs (AMD EPYC).", "The learned potential PET-OMat, screening and relaxations of candidate slabs, 3 runs (at most 112 atoms): from 91 s (1 face) to 8.0 min (14 faces) on 16 vCPUs, summing to 11 min.", "r²SCAN relaxation in a fixed cell, 7 runs (cell with vacuum): from 34 s (44 atoms, 25 k-points, 5 steps) to 4.0 min (88 atoms, 15 k-points, 7 steps) on 16 vCPUs (AMD EPYC), summing to 15 min.", "r²SCAN single point, 12 runs: from 38 s (44 atoms, 64 k-points, cell with vacuum) to 5.2 min (88 atoms, 35 k-points, cell with vacuum) on 16 vCPUs (AMD EPYC), summing to 28 min.", "Together these used 14 vCPU-hours.", "These runs were for 7 cuts of its faces together."]}}